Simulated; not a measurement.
{"title": "Diffusion of Ga through RuTi, by Ru vacancies", "series": ["Ga in intermetallic compounds, on a host atom's site", "Guests in RuTi, on the Ru site"], "method": "Plane-wave PAW DFT in our DFT code, in a neutral periodic cell of the ideal crystal, of fixed size, at 0 K, with no zero-point energy or spin–orbit coupling. The learned potential PET-OMat-S 1.0 proposed starting structures, and gives none of the values. r²SCAN relaxed them with quicker settings: a 2×2×2 k-mesh, a smearing of 0.2 eV, coarser grids, larger cores for a host's late metals, and plane waves that fade out around 390 eV. r²SCAN's energies are single points at those structures, on a 5×5×5 mesh (interpolated from a coarser one) with that cutoff at 450 eV and a search for lower electronic and magnetic states, and are extrapolated from a smearing of 0.1 eV to none. PBEsol, RPBE and optB86b-vdW gave single points on the coarse mesh, with spin only where r²SCAN has moments and with those structures stretched to each one's own lattice, and take r²SCAN's correction for the mesh.", "search": "The potential found 7 forms and tried 33 paths between them. r²SCAN then made 7 relaxations, screened the saddles that could matter by single points, and made 2 climbing-image elastic bands, from bent starts. No saddle's vibrations were calculated. The search allows one vacancy, within 5.6 Å of the guest, and at most one host atom on a wrong site, so it leaves out clusters of vacancies. This is diffusion through the perfect lattice, while in a real film grain boundaries are often much faster.", "definitions": "The migration barrier is the highest saddle of the lowest path found on which the guest can travel without end, over the defect's lowest form. The pair has to travel as a whole, so the vacancy must also get round the guest, or leave it and come back. A binding energy is positive where the two attract. The activation energies are the highest saddle over the lone guest on its site, with and without the cost of making the vacancy, and hold at low temperature while few guests are paired. But where a vacancy costs less than the binding energy, most guests on these sites are paired in equilibrium, so the one with equilibrium vacancies counts from the pair, and equals the migration barrier. Clusters aren't allowed for. A guest that prefers another sort of site has to pay that difference too. A removed host atom goes to a reservoir at either of two limits. Each is where the host meets that pure element (hexagonal close-packed Ru; hexagonal close-packed Ti) or, if that comes first, where the other element's vacancies cost nothing. Each method has its own limits, which are named as in r²SCAN. These are outer bounds, which ignore antisites, the host's other compounds and any that the guest would form. A relaxation volume is by how much the defect would swell a free crystal, and directions are on the conventional cell's three axes.", "known_errors": "Against measurements, the main method's activation energies with equilibrium vacancies, taken at a pure element's chemical potential or midway between the two and not at these records' narrower limits, were 51% off on average (2.25 eV, and at worst 101% too high, for Mo in MoSi₂) for 10 cases in TiC, ZrC, NbC, NiAl, MoSi₂, TiSi₂, CoSi₂ and TiN, and 9 were too high. That misses our mark for the values. The other functionals erred alike. The cell's size and the search's limits explain a part. The rest, which wasn't tested, is probably that real samples are off stoichiometry, and diffuse by clusters of defects or along boundaries. So diffusion in a real film may be many decades faster. The barrier wasn't checked apart from the other terms. In tests, a final mesh 1.6 times as dense moved 9 barriers by 0.01 eV on average (0.4% of their size, and 0.03 eV at most), and 21 vacancies' formation energies by 0.03 eV on average (1.4% of their size, and 0.13 eV at most). Cells of twice the size moved 14 barriers by 0.09 eV on average (3.0% of their size, and 0.39 eV at most), and 12 vacancies' formation energies by 0.07 eV on average (2.3% of their size, and 0.29 eV at most). VASP in our DFT code's place moved 7 barriers by 0.01 eV on average (0.3% of their size, and 0.02 eV at most), and 4 vacancies' formation energies by 0.01 eV on average (0.3% of their size, and 0.02 eV at most). The search can miss a lower path or form. Of 53 routes that a test searched again, twice as hard and with other potentials, 4 ended with a saddle or a resting form over 0.1 eV lower, and 2 with one that much higher, by up to 23% of the barrier. Binding energies are less sure in proportion. The denser mesh moved 7 of them by 0.03 eV on average (9% of their size, and 0.06 eV at most), and the larger cells moved 10 by 0.04 eV (10%, and 0.14 eV at most).", "doubts": ["Some of these results are doubtful; see the notes after them."], "host": {"name": "RuTi", "structure": "CsCl type", "space_group": "Pm-3m (221)", "r²SCAN lattice constants, Å": [3.066, 3.066, 3.066], "r²SCAN bulk modulus, GPa": 229, "supercell": "108 sites, at least 13.01 Å from their images", "formation energy, eV per atom": {"r²SCAN": -0.85, "PBEsol": -0.75, "RPBE": -0.74, "optB86b-vdW": -0.76}, "r²SCAN mean Bader charges, e": {"Ru": -1.45, "Ti": 1.45}, "r²SCAN chemical potentials, in eV from the pure elements'": {"Ru-rich": {"Ru": 0.0, "Ti": -1.7}, "Ti-rich": {"Ru": -1.7, "Ti": 0.0}}}, "values": {"migration barrier, eV": {"r²SCAN": 4.28, "PBEsol": 4.11, "RPBE": 3.87, "optB86b-vdW": 3.98}, "vacancy's formation energy, eV": {"against pure Ru": {"r²SCAN": 2.89, "PBEsol": 2.72, "RPBE": 2.51, "optB86b-vdW": 2.67}, "Ru-rich": {"r²SCAN": 2.89, "PBEsol": 2.72, "RPBE": 2.51, "optB86b-vdW": 2.67}, "Ti-rich": {"r²SCAN": 1.19, "PBEsol": 1.21, "RPBE": 1.03, "optB86b-vdW": 1.14}}, "activation energy with equilibrium vacancies, eV": {"Ru-rich": {"r²SCAN": 7.08, "PBEsol": 6.78, "RPBE": 6.33, "optB86b-vdW": 6.61}, "Ti-rich": {"r²SCAN": 5.38, "PBEsol": 5.27, "RPBE": 4.85, "optB86b-vdW": 5.08}}, "binding energy of the lowest pair, eV": {"r²SCAN": 0.09, "PBEsol": 0.05, "RPBE": 0.04, "optB86b-vdW": 0.04}, "activation energy at a fixed concentration of vacancies, eV": {"r²SCAN": 4.19, "PBEsol": 4.06, "RPBE": 3.83, "optB86b-vdW": 3.94}, "r²SCAN binding energy of a pair 5.31 Å apart, eV": 0.08, "the path's highest hop that moves the guest": {"in which": "the guest moves 3.1 Å", "its top over the lowest pair, eV": {"r²SCAN": 3.57, "PBEsol": 3.34, "RPBE": 3.12, "optB86b-vdW": 3.19}}, "directions": "That barrier is for travel in all three dimensions.", "agreement": "r²SCAN, PBEsol, RPBE and optB86b-vdW put the migration barrier from 3.87 to 4.28 eV, a spread of 10% of r²SCAN's value."}, "rates": {"about": "Each is log₁₀ of a rate in s⁻¹, as ν exp(−E/kT) with that functional's energy. ν is 4.6 THz, the frequency in a sine-shaped well of the limiting hop's r²SCAN height, length and mass. That leaves out the entropy and the number of equivalent hops, which can add two or more decades, and an error of 0.1 eV is 0.75 decades at 400 °C.", "one pair's passages over the highest saddle": {"100 °C": {"r²SCAN": -45.1, "PBEsol": -42.9, "RPBE": -39.6, "optB86b-vdW": -41.0}, "400 °C": {"r²SCAN": -19.3, "PBEsol": -18.1, "RPBE": -16.3, "optB86b-vdW": -17.1}, "800 °C": {"r²SCAN": -7.4, "PBEsol": -6.6, "RPBE": -5.5, "optB86b-vdW": -6.0}}}, "the lowest form, in r²SCAN": {"form": "The guest is on a site of Ru, 0.02 Å from its centre. Empty site: Ru (3.1 Å from the guest).", "guest's nearest atoms' distances, Å": {"Ti": [2.68, 2.68, 2.68, 2.68, 2.69, 2.69, 2.69, 2.69], "Ru": [3.01, 3.05, 3.05, 3.05, 3.05]}, "guest's Bader charge, e": -0.99, "guest's Bader volume, Å³": 18.6, "guest's moment, μB": 0.0, "relaxation volume, Å³": -1.6, "atoms around the guest (x y z from it, Å)": "Ti -1.51 1.52 1.61; Ti -1.51 -1.52 1.61; Ti 1.52 1.51 1.61; Ti 1.52 -1.52 1.60; Ti -1.56 1.56 -1.53; Ti -1.56 -1.56 -1.53; Ti 1.56 1.56 -1.53; Ti 1.56 -1.56 -1.53; Ru 0.00 0.00 -3.01; Ru -3.05 0.00 0.02; Ru 0.00 3.05 0.02; Ru 0.00 -3.05 0.02; Ru 3.05 0.00 0.02"}, "the highest saddle, in r²SCAN": {"on a hop in which": "an atom of Ru moves 3.09 Å", "that atom's nearest atoms' distances, Å": {"Ti": [2.33, 2.33, 2.33, 2.33]}, "guest's nearest atoms' distances, Å": {"Ti": [2.68, 2.68, 2.68, 2.69, 2.71, 2.71, 2.72, 2.73], "Ru": [2.98, 3.01, 3.06, 3.07, 3.07, 3.47]}, "guest's Bader charge, e": -0.86, "guest's Bader volume, Å³": 17.8, "guest's moment, μB": 0.0, "relaxation volume, Å³": 3.4, "atoms around the guest (x y z from it, Å)": "Ti -1.53 -1.57 1.54; Ti -1.53 1.57 1.54; Ti -1.49 -1.56 -1.59; Ti -1.49 1.56 -1.59; Ti 1.66 -1.51 -1.51; Ti 1.66 1.51 -1.51; Ti 1.51 1.68 1.53; Ti 1.51 -1.67 1.53; Ru -2.98 0.00 -0.03; Ru 0.04 0.00 3.01; Ru 0.07 0.00 -3.06; Ru 0.05 -3.07 -0.03; Ru 0.05 3.07 -0.03; Ru 3.13 0.01 1.51"}, "path": {"about": "Energies here are r²SCAN's with the quicker settings, over form A, which is the lowest with the final ones. These hops can be repeated without end, and each round advances the guest by 1.77 Å along [1 1 1] on average.", "forms": {"A": {"energy, eV": 0.0, "form": "The guest is on a site of Ru, 0.02 Å from its centre. Empty site: Ru (3.1 Å from the guest)."}, "B": {"energy, eV": 0.07, "form": "The guest is on a site of Ru, 0.03 Å from its centre. Empty site: Ru (4.3 Å from the guest)."}}, "hops": [{"from": "A", "to": "B", "in which": "an atom of Ru moves 3.09 Å", "top, eV": 4.33}, {"from": "B", "to": "A", "in which": "an atom of Ru moves 3.09 Å", "top, eV": 4.33}, {"from": "A", "to": "A", "in which": "the guest moves 3.1 Å", "top, eV": 3.55}]}, "notes_on_the_results": {"doubts": ["A host atom's hop limits the path, and atoms can take wrong sites well under its top. Cycles with two host atoms on wrong sites weren't tried, so the barrier is an upper bound."]}, "run_times": ["r²SCAN relaxation of the perfect supercell, in our DFT code (108 atoms): 68 s on 16 vCPUs (AMD EPYC).", "r²SCAN single points at the full cutoff, on the fine mesh with a search for lower electronic states, and on the coarse mesh, in our DFT code, 2 runs (107 to 108 atoms): 961 to 1,206 s each on 16 vCPUs (AMD EPYC).", "single points in PBEsol, RPBE, optB86b-vdW, in our DFT code, 2 runs (107 to 108 atoms): 183 to 217 s each on 8 vCPUs (AMD EPYC).", "relaxations of a reference crystal or molecule in each functional, in our DFT code, 8 runs (2 to 8 atoms): 6 to 183 s each on 8 vCPUs (AMD EPYC).", "a search for forms and paths with the learned potential PET-OMat-S 1.0, which only proposes structures (107 atoms): 289 s on 8 vCPUs (AMD EPYC).", "a stretch of the search for the lowest path, which is many r²SCAN relaxations and elastic bands, in our DFT code (107 atoms): 60 s on one H100.", "r²SCAN single points at the full cutoff, on the fine mesh with a search for lower electronic states, and on the coarse mesh, in our DFT code, 5 runs (107 to 108 atoms): 41 to 47 s each on one H100.", "single points in PBEsol, RPBE, optB86b-vdW, in our DFT code, 2 runs (107 to 108 atoms): 12 to 28 s each on one H100.", "a search for single sites' forms with the learned potential PET-OMat-S 1.0, which only proposes structures, 2 runs (107 to 108 atoms): 43 to 382 s each on 4 vCPUs (AMD EPYC, Intel Xeon).", "r²SCAN relaxations of one site, in our DFT code, 2 runs (107 to 108 atoms): 60 to 111 s each on 8 vCPUs (AMD EPYC, AMD EPYC 9755)."]}